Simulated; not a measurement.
{"molecule": "chd", "what": "The cross section and rate for the ionisation of 1,3-cyclohexadiene by electrons, with its polarisability, in the gas", "formula": "C6H8", "smiles": "C1=CCCC=C1", "about": "Each species is calculated as one molecule in vacuum, in its lowest form found. Molecules are chosen to fill series, and some have never been made.", "series": ["The ions of unsaturated hydrocarbons, in the gas"], "method": {"structure": "The lowest form found of the neutral, a singlet, from starts that the learned potential OrbMol-v2 proposed. It was relaxed in ωB97X-D3(BJ), in PySCF.", "cross_section": "The binary-encounter-Bethe (BEB) model of Kim and Rudd (Phys. Rev. A 50, 3954), a formula with no fitted constant, on the binding and kinetic energies of Hartree–Fock orbitals from PySCF 2.15.1. Those are in def2-TZVP. The level with the largest share (100%) of the orbital that ωB97X-D3(BJ)'s ion lacks is moved to ωB97M-V's vertical ionisation energy, as is any that lies above that, and the others keep Hartree–Fock's energies, which are often too deep. The rates depend strongly on those levels, so they're rougher than the peak. It's the total over all the ions that a collision gives, but leaves out excitation followed by autoionisation. Orbitals of like energies are listed together.", "on_G₀W₀'s_levels": "The same sum, on ωB97X-D3(BJ)'s orbitals in that basis, with their binding energies from PySCF's G₀W₀ (density-fitted, by analytic continuation), and with no level moved. Each estimates a band of the photoelectron spectrum, without spin–orbit coupling, though beyond about 20 eV a real band often breaks up into satellites. Levels that DFT puts deeper than 40 eV only keep DFT's energies, and are marked so. A level's make-up is Löwdin's, in the free atoms' orbitals.", "dipole_and_polarisability": "ωB97M-V without its VV10 term, in PySCF, with all electrons in x2c-TZVPPall and diffuse functions. The polarisability is the electronic part alone, from the dipole in small static fields."}, "checks_against_measurements": ["On 13 measured peak cross sections of main-group molecules (etchants, CO2 and halides of Si, Ga, Ge and Sn), BEB on Hartree–Fock's levels is off by a mean of 1.54 Å² (20.6%), and it misses the limits that were set beforehand (20% in values, 50% in their differences, and 85% of those with the right sign). Its mean signed error is -9.8%, and its largest is 3.71 Å². Its differences between related molecules are 38% off, and 10 of the 11 that are clearly not zero have the right sign. On those 13, BEB on G₀W₀'s levels is off by 22.7%, and misses the limits too. On 7 more (alcohols, oxides of nitrogen and C2H2), which are too few to judge, the two are off by 12.5% and 20.6%, or 16.1% and 19.5% with a rough value for SiMe4.", "The rates, and the cross sections away from the peak, aren't checked.", "On 240 measured photoelectron bands up to 20 eV, of 50 small closed-shell molecules with no metal (matched in order), G₀W₀ is off by a mean of 0.24 eV (1.6%) and at most 1.0 eV, which passes the limit of 3% that was set beforehand. On 58 measured first bands of closed shells, many with heavy atoms, G₀W₀ is off by a mean of 0.15 eV (1.3%) and at most 0.5 eV, which passes the limit of 3% that was set beforehand. Radicals' aren't checked.", "On 16 measured polarisabilities (of hydrides, halides, three metallocenes and OsO4), ωB97M-V is off by a mean of 0.31 Å³ (3.6%), which passes the limit of 6% that was set beforehand, as do its trends. Its mean signed error is -2.2%, and its largest is 0.93 Å³. Its differences between related molecules are 11% off, and 23 of the 23 that are clearly not zero have the right sign."], "vertical_ionisation_energy_eV": {"ωB97M-V": 8.2, "PBE0-D3(BJ)": 8.1, "r²SCAN-D4": 8.02, "B2GP-PLYP-D3(BJ)": 8.27, "CCSD(T)": 8.5}, "Hartree–Fock_orbitals_[binding_eV,kinetic_eV,electrons]": [[8.2, 29.7, 2, "moved to the ionisation energy"], [11.4, 26.4, 2], [12.3, 35.6, 2], [12.9, 36.7, 2], [13.9, 29.2, 2], [14.8, 31.6, 2], [15.7, 31.6, 2], [15.9, 37.6, 2], [16.4, 26.6, 2], [18.2, 32.1, 2], [18.6, 25.0, 2], [21.7, 37.1, 2], [22.9, 37.4, 2], [27.3, 40.2, 4], [30.7, 37.4, 2], [305.5, 435.9, 12]], "BEB_cross_section_Å²": {"10 eV": 0.408, "12 eV": 0.899, "15 eV": 2.16, "20 eV": 4.98, "30 eV": 9.36, "50 eV": 13.1, "70 eV": 13.9, "100 eV": 13.5, "200 eV": 10.6, "500 eV": 6.22, "1000 eV": 3.76}, "its_peak": {"eV": 74, "Å²": 13.9}, "BEB_rate_coefficient_for_Maxwellian_electrons_m³_per_s": {"kT = 2 eV": {"value": 5.2e-16, "with_the_methods'_highest_and_lowest_ionisation_energies": [4.4e-16, 5.7e-16]}, "kT = 3 eV": {"value": 3.4e-15, "with_the_methods'_highest_and_lowest_ionisation_energies": [3.1e-15, 3.6e-15]}, "kT = 5 eV": {"value": 1.9e-14, "with_the_methods'_highest_and_lowest_ionisation_energies": [1.8e-14, 2e-14]}, "kT = 10 eV": {"value": 9.6e-14, "with_the_methods'_highest_and_lowest_ionisation_energies": [9.4e-14, 9.8e-14]}}, "on_G₀W₀'s_levels": {"G₀W₀_levels_[binding_eV,kinetic_eV,electrons,make-up]": [[8.4, 31.8, 2, "92% C 2p"], [11.1, 28.2, 2, "90% C 2p"], [11.5, 36.4, 2, "69% C 2p, 30% H 1s"], [12.0, 37.5, 2, "73% C 2p, 25% H 1s"], [13.1, 29.8, 2, "66% C 2p, 32% H 1s"], [13.7, 32.4, 2, "73% C 2p, 24% H 1s"], [14.4, 32.7, 2, "72% C 2p, 25% H 1s"], [14.4, 37.9, 2, "93% C 2p"], [15.3, 28.0, 2, "59% C 2p, 31% H 1s"], [16.6, 31.8, 2, "47% C 2p, 33% H 1s"], [17.1, 25.3, 2, "65% C 2p, 27% H 1s"], [19.3, 37.9, 2, "47% C 2p, 32% C 2s"], [20.3, 38.3, 2, "41% C 2p, 35% C 2s"], [23.6, 41.0, 4, "59% C 2s, 24% C 2p"], [26.2, 37.9, 2, "70% C 2s"], [279.5, 435.4, 12, "99% C 1s", "DFT's"]], "BEB_cross_section_Å²": {"10 eV": 0.327, "12 eV": 0.864, "15 eV": 2.46, "20 eV": 5.8, "30 eV": 10.8, "50 eV": 14.7, "70 eV": 15.4, "100 eV": 14.9, "200 eV": 11.7, "500 eV": 6.78, "1000 eV": 4.09}, "its_peak": {"eV": 72, "Å²": 15.4}, "BEB_rate_coefficient_for_Maxwellian_electrons_m³_per_s": {"kT = 2 eV": 5.1e-16, "kT = 3 eV": 3.6e-15, "kT = 5 eV": 2.2e-14, "kT = 10 eV": 1.1e-13}, "agreement": "Its first level, at 8.40 eV, is 2% above ωB97M-V's vertical ionisation energy. Its peak is 11% above that on Hartree–Fock's levels, and its rate at kT = 3 eV is 7% above theirs."}, "in_ωB97M-V": {"dipole_moment_D": 0.49, "mean_polarisability_Å³": 10.6}, "atoms_in_ωB97X-D3(BJ)_Å": "C 0.000 0.000 0.000; C -0.681 -1.079 -0.415; C -2.081 -0.933 -0.965; C -2.824 0.237 -0.311; C -1.947 1.463 -0.206; C -0.621 1.337 -0.044; H 1.031 -0.092 0.356; H -0.211 -2.068 -0.416; H -2.652 -1.866 -0.838; H -2.007 -0.762 -2.057; H -3.747 0.462 -0.868; H -3.142 -0.049 0.711; H -2.416 2.453 -0.204; H 0.014 2.219 0.079", "run_times": ["ωB97X-D3(BJ) relaxations of a neutral species, with its vibrations, and its single points in four functionals and with spin–orbit coupling, and its ions at that structure, its Hartree–Fock orbitals and its dipole in small fields, in PySCF (14 atoms): 356 s on 4 vCPUs (AMD EPYC).", "ωB97X-D3(BJ) single points of a neutral and its cation, with the neutral's Hartree–Fock orbitals and G0W0 levels, in PySCF (14 atoms): 44 s on 4 vCPUs (AMD EPYC)."]}